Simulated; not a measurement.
{"formula": "Cs8Sb2Te", "space_group": "Immm", "property": "effective masses", "method": {"name": "r²SCAN+rVV10 without spin–orbit coupling or phonons, as the bare bands' conductivity masses, averaged over each edge's carriers at 300 K", "program": "The DFT code and BoltzTraP2 26.3.1", "known_error": "In our tests against HSE06 with spin–orbit coupling, r²SCAN's mean masses were 8% off for the electrons of 12 semiconductors and 13% off for the holes of nine, which were mostly too light."}, "notes": ["A carrier's mass is the harmonic mean over directions.", "The distance to the next band is the least at one k-point, among the states within 0.1 eV of the edge.", "Spin–orbit coupling on its heavy atoms can change the masses markedly.", "Coordinates of k are in the reciprocal axes of the conventional cell.", "The remaining notes are on the crystal's structure and ground state.", "Without spin–orbit coupling, a narrow gap in r²SCAN+rVV10 of a compound of Sb, Te, Hg or Tl can be too wide as well as too narrow."], "values": {"electron_mass_mₑ": 0.34, "electron_masses_by_direction_mₑ": {"along c": 0.33, "along b": 0.34, "along a": 0.34}, "electron_density_of_states_mass_mₑ": 0.32, "effective_density_of_conduction_states_at_300_K_per_cm3": 4.4e+18, "conduction_bottom_at": "Γ", "distance_to_the_next_conduction_band_eV": 0.68, "hole_mass_mₑ": 1.6, "hole_masses_by_direction_mₑ": {"along b": 1.2, "along a": 1.4, "along c": 4.3}, "hole_density_of_states_mass_mₑ": 2.4, "effective_density_of_valence_states_at_300_K_per_cm3": 9.4e+19, "valence_top_at": "near k = (0.42, 0, 1)", "distance_to_the_next_valence_band_eV": 0.01}, "structure": {"cell": {"a": 6.312, "b": 9.122, "c": 18.987}, "sites": [["Cs", "4g", 0, 0.2759, 0], ["Cs", "4i", 0, 0, 0.1774], ["Cs", "8l", 0, 0.2332, 0.3476], ["Sb", "4j", 0.5, 0, 0.3184], ["Te", "2b", 0, 0.5, 0.5]], "relaxed_in": "r²SCAN+rVV10", "starting_structure": "a calculated one from the Alexandria database"}, "ground_state": {"method": "r²SCAN+rVV10", "program": "dft", "energy_above_hull_meV_per_atom": 5, "magnetic_order": "none"}, "run_times": {"this_property": ["r²SCAN+rVV10 single point with band energies, 6 runs (11 atoms, 48 k-points): from 11 s (bands at 26 k-points) to 72 s (bands at 320 k-points) on 16 vCPUs (Intel Xeon), summing to 3.2 min.", "r²SCAN+rVV10 single point with band energies (11 atoms, 48 k-points, bands at 1 k-point): 19 s on 4 vCPUs (Intel Xeon).", "BoltzTraP2, band interpolation and Boltzmann transport (11 atoms, 7 bands, 378 irreducible k-points): 14 s on 4 vCPUs (AMD EPYC).", "Together these used 54 vCPU-minutes."]}}